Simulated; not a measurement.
{"formula": "ThN", "space_group": "Fm-3m", "property": "a structure, formation energy and energy above competing phases from up to four learned potentials", "method": {"name": "a look by learned potentials, starting from the crystal as relaxed in r²SCAN", "program": "UPET 0.3.1; MACE 0.3.16; ASE 3.30", "run_in": "the learned potential PET-MAD", "as_run": ["Learned potentials relaxed the crystal again, with its symmetry kept, so the structure and all values here come from their relaxations and not from DFT's. They give no moments and no gap. This is PET-MAD's structure."], "in_general": "Up to four learned potentials, and not DFT, relax the crystal, its elements and its likeliest competing phases: PET-MAD 1.6 and PET-OMATPES, which learned r²SCAN, and PET-OMat and MACE-MPA-0, which learned PBE. The first that suits it gives the values. None has dispersion or tells magnetic orders apart. For nine in ten dense, nonmagnetic crystals, volume was within 1% of r²SCAN's, and energy above competing phases within 25 meV per atom. ASE relaxes each structure, and our own scripts compare their energies. A gas is taken as a solid, with a fixed correction to r²SCAN's gas in the potentials that learned that functional."}, "notes": ["potential | learned from | space group | volume (Å³ per atom) | formation energy (eV per atom) | height above the lowest mixture (meV per atom)", "Fixed settings of the potentials' relaxations of a crystal and its competing phases, unless a run says otherwise: BFGS moves the atoms and the cell together, in steps of up to 0.15 Å, until the forces are under 0.003 eV/Å or ten energies in a row lie within 0.04 meV per atom. It stops after 300 steps, or fewer in a cell of over 20 atoms, and has then settled only if its energy moved by under 2 meV per atom in the last fifth of those steps."], "values": {"volume_in_a_learned_potential_at_its_own_relaxed_structure_in_Å³_per_atom": 16.82, "formation_energy_in_a_learned_potential_at_its_own_relaxed_structures_in_eV_per_atom": -1.769, "energy_above_competing_phases_in_a_learned_potential_at_its_own_relaxed_structures_in_meV_per_atom": -89}, "structure": {"cell": {"a": 5.169}, "sites": [["Th", "4a", 0, 0, 0], ["N", "4b", 0.5, 0.5, 0.5]], "relaxed_in": "r²SCAN", "starting_structure": "a measured one from the Crystallography Open Database"}, "notes_on_the_results": {"notes": ["Learned potentials relaxed the crystal again, with its symmetry kept, so the structure and all values here come from their relaxations and not from DFT's. They give no moments and no gap. This is PET-MAD's structure.", "Relaxed ThN: space group Fm-3m, 2 atoms in the primitive cell, 16.82 Å³ per atom, 12.14 g/cm³", "{\"group\": \"Fm-3m\", \"cell\": {\"a\": 5.124}, \"sites\": [[\"Th\", \"4a\", 0, 0, 0], [\"N\", \"4b\", 0.5, 0.5, 0.5]]}", "Neighbours: Th has 6 N at 2.56 Å and 12 Th at 3.62 Å [ThN₆ octahedron]. N has 6 Th at 2.56 Å.", "PET-MAD | r²SCAN | Fm-3m | 16.82 | −1.769 | −89", "PET-OMATPES | r²SCAN | Fm-3m | 17.27 | −1.739 | −92", "PET-OMat | PBE | Fm-3m | 17.30 | −1.568 | −108", "MACE-MPA-0 | PBE | Fm-3m | 17.44 | −1.571 | −110", "Each potential's energies are on its own scale. It relaxed the elements too, and the listed phases that were likeliest to compete: 4 compounds of other formulas. In PET-MAD the energy above these competing phases is −89 meV per atom, which is the height above the mixture.", "In PET-MAD, the lowest mixture is 61% Th₆N₅ (from Alexandria, space group C2/m) and 39% Th₃N₄ (structure by analogy, space group Pnma), by atoms. In PET-OMATPES, it is 50% Th₃N₄ (from the Materials Project, space group R-3m) and 50% Th₄N₃ (from Alexandria, space group I4/mmm), by atoms. In PET-OMat and MACE-MPA-0, it is 61% Th₆N₅ (from Alexandria, space group C2/m) and 39% Th₃N₄ (from the Materials Project, space group R-3m), by atoms.", "Relaxing the crystal took 2 steps in PET-MAD, 3 steps in PET-OMATPES (from PET-MAD's result), 2 steps in PET-OMat and 2 steps in MACE-MPA-0."]}, "run_times": {"this_calculation": ["The learned potentials MACE-MPA-0, PET-MAD, PET-OMat and PET-OMATPES, relaxation in each, 9 runs: from 12 s (2 atoms) to 31 s (28 atoms) on 4 vCPUs, summing to 3.4 min."]}}